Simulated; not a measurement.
{"series": "Interstitials at the 90° Shockley partial (Al core; double period) in AlSb", "what_changes": "the defect", "about": "These values are gathered from the members' own records, and the series may have further members that aren't given here. A pair of members is compared in the methods that have both. The methods disagree on it if two put it in opposite orders, each by more than any stated margin, and it's otherwise too close to tell if one is within that margin. Signs are counted likewise. A percentage is null where the mean size is within the margin. Agreement between methods doesn't show that they're right.", "quantities": [{"quantity": "the binding energy at the best place found, with the Fermi level at mid-gap unless a note says otherwise, in eV (positive for attraction)", "methods_and_checks": ["Plane-wave PAW DFT, on periodic arrays of dislocations 1 to 4 nm apart. r²SCAN relaxed the structures, and the other methods are single points. This kind of calculation missed its small check against measurements. In Si, r²SCAN binds neutral O 44% and neutral B 90% more strongly than measured, and neutral Au 53% more weakly, though measurements average over sites. A weaker check of sites, mostly against images of nitride alloys, passed with 9 of 10: in eight cases in GaN, AlN and diamond (four from one experiment) r²SCAN puts the solute on the observed side of the core, as its size alone would, and in GaN it picks the dislocation that gathers more Al, but not the one that gathers more Mg. Binding energies in other hosts, and the charge levels, are unchecked."], "members": [{"member": "H", "note": "Its charge is +1 at the core and −1 in the perfect crystal. Its record lists doubts.", "r²SCAN": 1.28, "HSE06": 1.38, "dielectric-dependent r²SCAN hybrid": 1.39}, {"member": "Li", "note": "Its charge is +1 at the core and +1 in the perfect crystal. Its record lists doubts."}, {"member": "Be", "note": "Its charge is +2 at the core and 0 in the perfect crystal. Its record lists doubts.", "r²SCAN": 0.6, "dielectric-dependent r²SCAN hybrid": 0.7}, {"member": "O", "note": "Its charge is 0 at the core and −2 in the perfect crystal.", "r²SCAN": 1.87, "HSE06": 2.01, "dielectric-dependent r²SCAN hybrid": 2.01}, {"member": "Ni", "note": "Its charge is +1 at the core and 0 in the perfect crystal. Its record lists doubts."}, {"member": "Cu", "note": "Its charge is +1 at the core and +1 in the perfect crystal. Its record lists doubts.", "r²SCAN": 0.89, "HSE06": 0.86, "dielectric-dependent r²SCAN hybrid": 0.89}, {"member": "Zn", "note": "Its charge is +2 at the core and 0 in the perfect crystal. Its record lists doubts."}]}]}